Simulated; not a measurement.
{"formula": "PtSn5Se4", "space_group": "I4/mmm", "property": "band gap", "method": {"name": "HSE06, without phonons or spin–orbit coupling, but for the values that name the coupling", "program": "dft", "known_error": "In our tests HSE06 closed several narrow gaps, of up to 0.3 eV, and an optical one of 0.75 eV. A zero can also be false where the real crystal has a lower symmetry."}, "notes": ["The calculation keeps the crystal's symmetry, so it could miss a gap that needs orbitals or charges to order, or atoms to pair."], "values": {"band_gap_eV": 0.0, "band_gap_with_spin_orbit_eV": 0.0}, "structure": {"cell": {"a": 4.101, "c": 29.501}, "sites": [["Pt", "2a", 0, 0, 0], ["Sn", "2b", 0, 0, 0.5], ["Sn", "4e", 0, 0, 0.0904], ["Sn", "4e", 0, 0, 0.2995], ["Se", "4e", 0, 0, 0.1981], ["Se", "4e", 0, 0, 0.3975]], "relaxed_in": "r²SCAN+rVV10", "starting_structure": "a calculated one from the Alexandria database"}, "ground_state": {"method": "r²SCAN+rVV10", "program": "dft", "energy_above_hull_meV_per_atom": 107, "band_gap_eV": 0.0, "band_gap_with_spin_orbit_eV": 0.0, "magnetic_order": "none"}, "notes_on_the_results": {"notes": ["When HSE06 is made self-consistent with spin–orbit coupling, there is still no gap."]}, "run_times": {"this_property": ["HSE06 single point with band energies (10 atoms, 81 k-points, bands at 9 k-points): 38 s on 16 vCPUs (AMD EPYC).", "HSE06 single point (10 atoms, 81 k-points): 40 s on 16 vCPUs (AMD EPYC).", "r²SCAN+SOC single point with band energies (10 atoms, 128 k-points, with a search for the band edges over many further k-points): 26 s on 16 vCPUs (AMD EPYC).", "HSE06+SOC single point with band energies (10 atoms, 81 k-points, bands at 3 k-points): 2.4 min on 32 vCPUs (AMD EPYC).", "r²SCAN single point, 2 runs (10 atoms): 11 s (49 k-points) and 34 s (400 k-points) on 4 vCPUs (Intel Xeon).", "r²SCAN single point with band energies (10 atoms, 200 k-points, bands at 106 k-points): 8 s on 16 vCPUs (Intel Xeon).", "Together these used 1.8 vCPU-hours."]}}